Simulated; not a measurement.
{"formula": "BaCaPa2O7", "space_group": "I-4m2", "property": "effective masses", "method": {"name": "r²SCAN without spin–orbit coupling or phonons, as the bare bands' conductivity masses, averaged over each edge's carriers at 300 K", "program": "The DFT code and BoltzTraP2 26.3.1"}, "notes": ["A carrier's mass is the harmonic mean over directions.", "The distance to the next band is the least at one k-point, among the states within 0.1 eV of the edge.", "A density-of-states mass gives the effective density of states at 300 K, and can lie under the conductivity mass where a band isn't parabolic.", "Values are capped at 50 mₑ. A heavier mass is only rough, and the interpolation's noise can make it far too light.", "In reality an actinide's 5f bands are much changed by spin–orbit coupling and by correlation, which are left out, so the figures for any edge that is made of them are only a rough guide.", "Coordinates of k are in the reciprocal axes of the conventional cell.", "The remaining notes are on the crystal's structure and ground state.", "Few compounds of Pa have been made, so a missing competing phase is likelier than usual.", "Where empty 5f levels set the gap, that in r²SCAN can be far narrower than a hybrid functional's, and we haven't tested it against measurement.", "With spin–orbit coupling a gap in r²SCAN is usually too narrow, so it needn't be nearer the real one than the gap without."], "caution": "Some of these results are doubtful; see the notes after them.", "structure": {"cell": {"a": 4.378, "c": 20.247}, "sites": [["Ba", "2a", 0, 0, 0], ["Ca", "2c", 0, 0.5, 0.25], ["Pa", "4e", 0, 0, 0.3897], ["O", "2b", 0, 0, 0.5], ["O", "4e", 0, 0, 0.2894], ["O", "4f", 0, 0.5, 0.1107], ["O", "4f", 0, 0.5, 0.5898]], "relaxed_in": "r²SCAN", "starting_structure": "a calculated one from the Alexandria database"}, "values": {"electron_mass_mₑ": 24, "electron_masses_by_direction_mₑ": {"in the ab plane": 16, "along c": "over 50"}, "electron_density_of_states_mass_mₑ": 20, "effective_density_of_conduction_states_at_300_K_per_cm3": 2.2e+21, "conduction_bottom_at": "Γ", "distance_to_the_next_conduction_band_eV": 0.0, "hole_mass_mₑ": 1.6, "hole_masses_by_direction_mₑ": {"in the ab plane": 1.1, "along c": "over 50"}, "hole_density_of_states_mass_mₑ": 5.2, "effective_density_of_valence_states_at_300_K_per_cm3": 3e+20, "valence_top_at": "Γ", "distance_to_the_next_valence_band_eV": 0.0}, "ground_state": {"method": "r²SCAN", "program": "dft", "energy_above_hull_meV_per_atom": 98, "magnetic_order": "none"}, "notes_on_the_results": {"notes": ["Electrons, whose edge lies at Γ: 15.9 mₑ in the ab plane and 830 along c, with a harmonic mean of 23.6. Their density-of-states mass, with all bands and valleys, is 19.5 mₑ. At the edge's own wavevector, the next band lies 0.16 eV higher. Among the states within 0.1 eV of the edge, that vertical distance falls to zero.", "Holes, whose edge lies at Γ: 1.09 mₑ in the ab plane and 410 along c, with a harmonic mean of 1.63. Their density-of-states mass, with all bands and valleys, is 5.17 mₑ. Two bands meet at the edge, to within 5 meV.", "With spin–orbit coupling the conduction bottom is at a point near k = (0.5, 0.33, 0), so the electrons' masses may differ from these.", "With spin–orbit coupling the valence top is at a point near k = (0.04, 0.04, 0.98), so the holes' masses may differ from these."], "on_the_method": {"known_error": "We have no test on bands as narrow as its electrons', whose masses depend strongly on the functional, and whose real carriers often hop as small polarons."}}, "run_times": {"this_property": ["r²SCAN single point with band energies, 3 runs (11 atoms, 64 k-points): from 13 s (bands at 1 k-point) to 29 s (bands at 64 k-points) on 4 vCPUs (Intel Xeon), summing to 58 s.", "r²SCAN single point with band energies, 4 runs (11 atoms, 64 k-points): from 18 s (bands at 143 k-points) to 32 s (bands at 320 k-points) on 16 vCPUs (Intel Xeon), summing to 1.8 min.", "BoltzTraP2, band interpolation and Boltzmann transport (11 atoms, 13 bands, 463 irreducible k-points): 14 s on 4 vCPUs (AMD EPYC).", "Together these used 33 vCPU-minutes."]}}